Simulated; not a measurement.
{"formula": "Rb2PtI2Br4", "space_group": "I4/mmm", "property": "relaxed structure and formation energy", "method": {"name": "r²SCAN+rVV10", "program": "dft"}, "notes": ["The values with spin–orbit coupling rest on a further run, with no atom moved. All the others leave it out.", "The hull is built from a list of measured and predicted phases of these elements, in the same method. Most of those were relaxed by a learned potential and then loosely by DFT, which in a few left the potential's cell as it was.", "In our tests the cohesive energies of 22 transition metals missed by 0.4 eV per atom on average, and a compound carries its elements' errors in proportion.", "The formation energy is relative to bcc Rb, fcc Pt, solid I₂ and solid Br₂.", "Our list of phases has no other structure of this formula, so none was compared.", "With spin–orbit coupling a gap in r²SCAN+rVV10 is usually too narrow, so it needn't be nearer the real one than the gap without."], "caution": "Some of these results are doubtful; see the notes after them.", "structure": {"cell": {"a": 7.596, "c": 10.505}, "sites": [["Rb", "4d", 0, 0.5, 0.25], ["Pt", "2a", 0, 0, 0], ["I", "4e", 0, 0, 0.2546], ["Br", "8h", 0.2317, 0.2317, 0]], "relaxed_in": "r²SCAN+rVV10", "before_relaxation": {"source": "a calculated one, made by putting other elements into a structure from the Materials Project or the Crystallography Open Database and relaxing it with the learned potential PET-OMat", "space_group": "I4/mmm", "cell": {"a": 8.533, "c": 8.959}, "sites": [["Rb", "4d", 0, 0.5, 0.25], ["Pt", "2a", 0, 0, 0], ["I", "4e", 0, 0, 0.3375], ["Br", "8h", 0.2054, 0.2054, 0]]}}, "values": {"formation_energy_eV_per_atom": -1.086, "energy_above_hull_meV_per_atom": 9, "cohesive_energy_eV_per_atom": 2.93, "band_gap_eV": 0.75, "gap_is_direct": false, "least_direct_gap_eV": 0.85, "density_g_per_cm3": 5.15, "volume_Å3_per_atom": 33.67, "magnetic_order": "none", "formation_energy_with_spin_orbit_eV_per_atom": -1.079, "band_gap_with_spin_orbit_eV": 0.59, "least_direct_gap_with_spin_orbit_eV": 0.87, "dimensions_of_bonding": 3, "is_polar": false, "nearest_neighbours_Å": {"Pt–Br": 2.49, "Pt–I": 2.67, "Rb–Br": 3.76}, "neighbours": {"Rb": "8 Br at 3.76 Å and 4 I at 3.80 Å [RbBr₈I₄ cuboctahedron]", "Pt": "4 Br at 2.49 Å and 2 I at 2.67 Å [PtBr₄I₂ octahedron]", "I": "1 Pt at 2.67 Å and 4 Rb at 3.80 Å", "Br": "1 Pt at 2.49 Å and 4 Rb at 3.76 Å"}, "lowest_mixture_of_other_formulas": [{"formula": "Rb2PtBr6", "space_group": "Fm-3m", "share_of_atoms": 0.667, "formation_energy_eV_per_atom": -1.187, "structure_is_by_analogy": true}, {"formula": "Rb2PtI6", "space_group": "Fm-3m", "share_of_atoms": 0.333, "formation_energy_eV_per_atom": -0.908, "structure_is_from": "the Materials Project"}], "energy_above_that_mixture_meV_per_atom": 9}, "notes_on_the_results": {"notes": ["DFT reaches this structure both by itself and after a learned potential has taken the relaxation's first steps. No distortion of lower symmetry was looked for, except any that an order of spins or orbitals brings, so the crystal may be unstable against one.", "The crystal's relaxation moved far from the starting structure.", "No moments survive from a start with parallel spins.", "The band gap is indirect, from Γ to the zone-boundary point k = (0, 0, 1). The least direct gap lies at the zone-boundary point k = (0.5, 0.5, 0). Here k is in the reciprocal axes of the conventional cell.", "In our tests on compounds of Rh, Ir, Pd, Pt or Au with oxygen or a halogen, so narrow a gap in r²SCAN+rVV10 was typically 45 to 65% narrower than HSE06's, which may itself be too wide."], "on_the_method": {"known_error": "On compounds with a large volume per atom in our tests, it missed measured formation enthalpies by 0.06 eV per atom and volumes by 1.7% on average. Its competing phases and elements may have used any of our builds. Put on one zero, their energies agreed within 0.13 meV per atom in nine of ten, but about one magnetic run in fifty ended in another state."}}, "run_times": {"relaxation_and_ground_state": ["The learned potential PET-MAD, first guess at the structure, which DFT may not use (9 atoms): 17 s on 4 vCPUs (AMD EPYC).", "r²SCAN+rVV10 single point, 6 runs (9 atoms): from 8 s (128 k-points) to 17 s (3×3×3 k-mesh, spin-polarised) on 4 vCPUs, summing to 78 s.", "r²SCAN+rVV10 relaxation, 4 runs (9 atoms): from 8 s (75 k-points, 2 steps) to 21 s (3×3×3 k-mesh, 8 steps) on 4 vCPUs, summing to 53 s.", "r²SCAN+rVV10 relaxation (9 atoms, 5×5×5 k-mesh, 17 steps): 32 s on 16 vCPUs (Intel Xeon).", "r²SCAN+rVV10 single point with band energies (9 atoms, 75 k-points, bands at 60 k-points): 8 s on 16 vCPUs (Intel Xeon).", "r²SCAN+rVV10 single point with band energies, 2 runs (9 atoms, 75 k-points): 11 s (bands at 23 k-points) and 12 s (bands at 25 k-points) on 4 vCPUs (Intel Xeon).", "r²SCAN+rVV10+SOC single point with band energies, 2 runs (9 atoms, 75 k-points): 10 s (bands at 9 k-points) and 14 s (with a search for the band edges over many further k-points) on 16 vCPUs (Intel Xeon).", "Together these used 28 vCPU-minutes."]}}